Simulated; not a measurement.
{"formula": "SnSbSe3", "space_group": "P2_1/m", "property": "Mössbauer parameters", "of": {"nucleus": "119Sn"}, "method": {"name": "r²SCAN+rVV10", "program": "dft", "known_error": "In our tests its isomer shifts missed 27 measured ones by 0.12 mm/s on average, and its splittings were typically a quarter off, and too large for tin(II)."}, "notes": ["The parameters are for atoms at rest. Velocities are for the γ ray of 23.87 keV. The splitting has the sign of eQVzz, for the excited level's tabulated quadrupole moment Q of −132 mb (Stone, IAEA, INDC(NDS)-0833, 2021).", "The isomer shift is against CaSnO₃ or SnO₂, from the density at the nucleus by a straight line that is fitted to the measured shifts of 27 sites. How well it ranks similar crystals hasn't been tested.", "Spin–orbit coupling is left out, which can move the gradients at and beside Sn and Sb. In our tests it moved some heavy elements' by next to nothing, and Bi's in Bi₂Se₃ by over half."], "caution": "The crystal's structure or ground state is in some doubt; see the notes after the results.", "structure": {"cell": {"a": 6.93, "b": 3.993, "c": 9.661, "beta": 90.39}, "sites": [["Sn", "2e", 0.0813, 0.25, 0.1878], ["Sb", "2e", 0.4135, 0.25, 0.8027], ["Se", "2e", 0.0792, 0.25, 0.6496], ["Se", "2e", 0.4161, 0.25, 0.3517], ["Se", "2e", 0.7504, 0.25, 0.9983]], "relaxed_in": "r²SCAN+rVV10", "starting_structure": "a calculated one from the Alexandria database"}, "values": {"sites": {"Sn": {"isomer_shift_mm_per_s": 2.72, "quadrupole_splitting_mm_per_s": -0.1, "Vzz_1e21_V_per_m2": 1.11, "asymmetry": 0.5, "Vzz_axis": "at 73° to its shortest bond (to Se)"}}}, "ground_state": {"method": "r²SCAN+rVV10", "program": "dft", "energy_above_hull_meV_per_atom": 45, "magnetic_order": "none"}, "notes_on_the_results": {"notes": ["By Löwdin's projections, Sn's valence shell holds 1.63 s and 1.94 p electrons, of which the p orbital along the axis of Vzz holds 0.64 electrons, and the two across it 0.65 each on average. These counts move charge from anions to cations, so they compare only between sites with like neighbours, and to about 0.03 electron. In our tests an imbalance of under 0.2 electron followed the gradient poorly. In a few test crystals an s electron was worth about +3.6 mm/s of shift, and a p electron −0.4.", "The remaining notes are on the crystal's structure and ground state.", "Learned potentials relaxed some other structures of this formula and put them higher, and DFT didn't calculate them, so one may still be lower."]}, "run_times": {"this_property": ["r²SCAN+rVV10 single point with electric field gradients, 2 runs (10 atoms): 25 s (700 k-points) and 42 s (1,512 k-points) on 16 vCPUs (AMD EPYC).", "r²SCAN+rVV10 single point (10 atoms, 336 k-points): 23 s on 16 vCPUs (AMD EPYC).", "Together these used 24 vCPU-minutes."]}}